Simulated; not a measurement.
{"material": "amorphous La₀.₈Sr₀.₂O₁.₄ on 4H-SiC", "family": "amorphous insulators on GaN and silicon carbide", "design": {"channel": "4H-SiC", "host": "La", "guest": "Sr", "share": 0.2, "nitrogen": 0}, "what": "one periodic stack of partly crystallised La₀.₈Sr₀.₂O₁.₄ and 4H-SiC(0001), with two interfaces", "formula": "La28Sr7C120H24O61Si120", "method": "Quenched from the melt with the learned potential PET-MAD, and partly relaxed in r²SCAN with the channel's inner planes held. The barriers use this stack's line-up, HSE06 edges for the channel, and dielectric-dependent PBE0 edges for the vibrating glass. The channel is two mirrored halves, whose backs are capped with hydrogen and face each other across a gap.", "check_against_measurements": {"summary": "Barriers for holes were compared with 18 photoemission values from three groups, mostly of simple oxides on GaN. A change of insulator within one group's values was 0.63 eV off, against 1.03 eV for predicting no change, but among the metal oxides alone it was hardly better than predicting no change. Barriers for electrons failed the same check (1.6 eV off, no better than no change), and oxynitrides, the interface's own dipole and the other properties are unchecked.", "properties": {"barrier for holes": {"bar": "missed, with an error in a change of 0.63 eV, where 0.5 was allowed and predicting no change gives 1.03", "least_change_taken_as_resolved": "0.65 eV"}}, "failed": {"barrier for electrons": "an error in a change of 1.63 eV, against a bar of 0.50 and 1.60 for predicting no change"}}, "known_limit": "Against 12 measured cases on GaN and SiC, ten of this method's conduction edges were within about 0.8 eV, as often high as low. MgO's was about 3 eV too low, and that of an oxide of Al and Ti 1.5 eV too high. So a change in the barrier for electrons between insulators was no better than predicting none.", "caveats": ["By our own rule, a cell is partly crystallised if its cations' strongest Bragg peak is over half a perfect crystal's. Glassy ones have 0.15 to 0.4 of it, and some lie between.", "The hybrid's gaps of these glasses can miss those of real films by about 2 eV either way. Silica's is 9.9 eV against a measured 8.9 (Afanas'ev and Stesmans, 2000), and MgO's barriers on GaN are 2.3 eV for holes and 0.1 for electrons, against a measured 1.2 and 2.8 (Supardan and colleagues, 2019)."], "caution": "Some of these results are doubtful; see the notes after them.", "quench_ps": 13.8, "partly_crystallised": true, "strongest_bragg_peak_of_the_cations": 0.72, "barriers_ev": {"electrons": -0.118, "holes": 1.913}, "r2scan_gap_at_one_k_point_ev": 1.62, "largest_force_left_ev_angstrom": 0.137, "structure_from_learned_potential": {"lattice_angstrom": [[9.228, 5.328, 0.0], [-9.228, 5.328, 0.0], [0.0, 0.0, 46.462]], "sites_fractional": [["Si", 0.9993, 0.4982, 0.584], ["Si", 0.1667, 0.8319, 0.589], ["Si", 0.0041, 0.9999, 0.5913], ["Si", 0.1627, 0.3294, 0.5911], ["Si", 0.3242, 0.6579, 0.5918], ["Si", 0.3358, 0.17, 0.5905], ["Si", 0.5011, 0.5009, 0.5902], ["Si", 0.6699, 0.8334, 0.593], ["Si", 0.4977, 0.9988, 0.5922], ["Si", 0.6685, 0.3391, 0.589], ["Si", 0.8422, 0.6688, 0.5894], ["Si", 0.8289, 0.1681, 0.5913], ["C", 0.1667, 0.6661, 0.5749], ["C", 0.3341, 0.0006, 0.577], ["C", 0.1673, 0.1666, 0.5766], ["C", 0.331, 0.4969, 0.577], ["C", 0.4982, 0.8297, 0.579], ["C", 0.5008, 0.3354, 0.5759], ["C", 0.6711, 0.6683, 0.5775], ["C", 0.8344, 0.0014, 0.5782], ["C", 0.6635, 0.1666, 0.5769], ["C", 0.8343, 0.5011, 0.5743], ["C", 0.0028, 0.8355, 0.5756], ["C", 0.9978, 0.3297, 0.576], ["Si", 0.1671, 0.6668, 0.5348], ["Si", 0.3338, 0.0005, 0.5361], ["Si", 0.1668, 0.1666, 0.5361], ["Si", 0.333, 0.4994, 0.5362], ["Si", 0.4998, 0.8326, 0.5371], ["Si", 0.4996, 0.3335, 0.5357], ["Si", 0.6674, 0.6675, 0.5364], ["Si", 0.8332, 1.0, 0.5368], ["Si", 0.6655, 0.1659, 0.5362], ["Si", 0.8332, 0.5003, 0.5345], ["Si", 0.0004, 0.8343, 0.5355], ["Si", 0.9996, 0.3321, 0.5353], ["C", 0.1667, 0.5, 0.5222], ["C", 0.3333, 0.8333, 0.5222], ["C", 0.1667, 1.0, 0.5222], ["C", 0.3333, 0.3333, 0.5222], ["C", 0.5, 0.6667, 0.5222], ["C", 0.5, 0.1667, 0.5222], ["C", 0.6667, 0.5, 0.5222], ["C", 0.8333, 0.8333, 0.5222], ["C", 0.6667, 1.0, 0.5222], ["C", 0.8333, 0.3333, 0.5222], ["C", 0.0, 0.6667, 0.5222], ["C", 0.0, 0.1667, 0.5222], ["Si", 0.1667, 0.5, 0.4814], ["Si", 0.3333, 0.8333, 0.4814], ["Si", 0.1667, 1.0, 0.4814], ["Si", 0.3333, 0.3333, 0.4814], ["Si", 0.5, 0.6667, 0.4814], ["Si", 0.5, 0.1667, 0.4814], ["Si", 0.6667, 0.5, 0.4814], ["Si", 0.8333, 0.8333, 0.4814], ["Si", 0.6667, 1.0, 0.4814], ["Si", 0.8333, 0.3333, 0.4814], ["Si", 0.0, 0.6667, 0.4814], ["Si", 0.0, 0.1667, 0.4814], ["C", 0.1667, 0.6667, 0.4679], ["C", 0.3333, 0.0, 0.4679], ["C", 0.1667, 0.1667, 0.4679], ["C", 0.3333, 0.5, 0.4679], ["C", 0.5, 0.8333, 0.4679], ["C", 0.5, 0.3333, 0.4679], ["C", 0.6667, 0.6667, 0.4679], ["C", 0.8333, 0.0, 0.4679], ["C", 0.6667, 0.1667, 0.4679], ["C", 0.8333, 0.5, 0.4679], ["C", 0.0, 0.8333, 0.4679], ["C", 0.0, 0.3333, 0.4679], ["Si", 0.1667, 0.6667, 0.4272], ["Si", 0.3333, 0.0, 0.4272], ["Si", 0.1667, 0.1667, 0.4272], ["Si", 0.3333, 0.5, 0.4272], ["Si", 0.5, 0.8333, 0.4272], ["Si", 0.5, 0.3333, 0.4272], ["Si", 0.6667, 0.6667, 0.4272], ["Si", 0.8333, 0.0, 0.4272], ["Si", 0.6667, 0.1667, 0.4272], ["Si", 0.8333, 0.5, 0.4272], ["Si", 0.0, 0.8333, 0.4272], ["Si", 0.0, 0.3333, 0.4272], ["C", 1.0, 0.5, 0.4138], ["C", 0.1667, 0.8333, 0.4138], ["C", 0.0, 0.0, 0.4138], ["C", 0.1667, 0.3333, 0.4138], ["C", 0.3333, 0.6667, 0.4138], ["C", 0.3333, 0.1667, 0.4138], ["C", 0.5, 0.5, 0.4138], ["C", 0.6667, 0.8333, 0.4138], ["C", 0.5, 1.0, 0.4138], ["C", 0.6667, 0.3333, 0.4138], ["C", 0.8333, 0.6667, 0.4138], ["C", 0.8333, 0.1667, 0.4138], ["Si", 1.0, 0.5, 0.3731], ["Si", 0.1667, 0.8333, 0.3731], ["Si", 0.0, 0.0, 0.3731], ["Si", 0.1667, 0.3333, 0.3731], ["Si", 0.3333, 0.6667, 0.3731], ["Si", 0.3333, 0.1667, 0.3731], ["Si", 0.5, 0.5, 0.3731], ["Si", 0.6667, 0.8333, 0.3731], ["Si", 0.5, 1.0, 0.3731], ["Si", 0.6667, 0.3333, 0.3731], ["Si", 0.8333, 0.6667, 0.3731], ["Si", 0.8333, 0.1667, 0.3731], ["C", 0.1667, 0.6667, 0.3595], ["C", 0.3333, 0.0, 0.3595], ["C", 0.1667, 0.1667, 0.3595], ["C", 0.3333, 0.5, 0.3595], ["C", 0.5, 0.8333, 0.3595], ["C", 0.5, 0.3333, 0.3595], ["C", 0.6667, 0.6667, 0.3595], ["C", 0.8333, 0.0, 0.3595], ["C", 0.6667, 0.1667, 0.3595], ["C", 0.8333, 0.5, 0.3595], ["C", 0.0, 0.8333, 0.3595], ["C", 0.0, 0.3333, 0.3595], ["H", 0.1667, 0.6667, 0.3364], ["H", 0.3333, 0.0, 0.3364], ["H", 0.1667, 0.1667, 0.3364], ["H", 0.3333, 0.5, 0.3364], ["H", 0.5, 0.8333, 0.3364], ["H", 0.5, 0.3333, 0.3364], ["H", 0.6667, 0.6667, 0.3364], ["H", 0.8333, 0.0, 0.3364], ["H", 0.6667, 0.1667, 0.3364], ["H", 0.8333, 0.5, 0.3364], ["H", 0.0, 0.8333, 0.3364], ["H", 0.0, 0.3333, 0.3364], ["Si", 0.0037, 0.5039, 0.9983], ["Si", 0.171, 0.8392, 0.9983], ["Si", 0.9982, 0.9985, 0.0002], ["Si", 0.1656, 0.3279, 0.9995], ["Si", 0.3364, 0.673, 0.9996], ["Si", 0.3375, 0.1711, 0.9977], ["Si", 0.5032, 0.5052, 0.9966], ["Si", 0.6628, 0.8413, 0.999], ["Si", 0.5026, 0.0061, 0.9996], ["Si", 0.6751, 0.3388, 0.0001], ["Si", 0.8351, 0.6699, 0.0001], ["Si", 0.8351, 0.1675, 0.0096], ["C", 0.1676, 0.6696, 0.0126], ["C", 0.3361, 0.0052, 0.0127], ["C", 0.1682, 0.165, 0.0132], ["C", 0.3335, 0.5004, 0.0117], ["C", 0.4994, 0.8386, 0.0142], ["C", 0.5045, 0.338, 0.0118], ["C", 0.6663, 0.672, 0.0121], ["C", 0.8338, 1.0, 0.0147], ["C", 0.6687, 0.1698, 0.0146], ["C", 0.8385, 0.5038, 0.0136], ["C", 0.0027, 0.8355, 0.0134], ["C", 0.0028, 0.3368, 0.0135], ["Si", 0.1666, 0.6676, 0.0536], ["Si", 0.3332, 0.0006, 0.0536], ["Si", 0.1678, 0.1662, 0.0538], ["Si", 0.3341, 0.5001, 0.0532], ["Si", 0.4992, 0.8337, 0.0542], ["Si", 0.5006, 0.3346, 0.0532], ["Si", 0.6657, 0.667, 0.0533], ["Si", 0.8332, 0.9987, 0.0554], ["Si", 0.6658, 0.1669, 0.0554], ["Si", 0.8345, 0.5012, 0.0541], ["Si", 0.0011, 0.8337, 0.0539], ["Si", 0.0015, 0.3352, 0.055], ["C", 0.1667, 0.5, 0.0676], ["C", 0.3333, 0.8333, 0.0676], ["C", 0.1667, 1.0, 0.0676], ["C", 0.3333, 0.3333, 0.0676], ["C", 0.5, 0.6667, 0.0676], ["C", 0.5, 0.1667, 0.0676], ["C", 0.6667, 0.5, 0.0676], ["C", 0.8333, 0.8333, 0.0676], ["C", 0.6667, 1.0, 0.0676], ["C", 0.8333, 0.3333, 0.0676], ["C", 0.0, 0.6667, 0.0676], ["C", 0.0, 0.1667, 0.0676], ["Si", 0.1667, 0.5, 0.1084], ["Si", 0.3333, 0.8333, 0.1084], ["Si", 0.1667, 1.0, 0.1084], ["Si", 0.3333, 0.3333, 0.1084], ["Si", 0.5, 0.6667, 0.1084], ["Si", 0.5, 0.1667, 0.1084], ["Si", 0.6667, 0.5, 0.1084], ["Si", 0.8333, 0.8333, 0.1084], ["Si", 0.6667, 1.0, 0.1084], ["Si", 0.8333, 0.3333, 0.1084], ["Si", 0.0, 0.6667, 0.1084], ["Si", 0.0, 0.1667, 0.1084], ["C", 0.1667, 0.6667, 0.122], ["C", 0.3333, 0.0, 0.122], ["C", 0.1667, 0.1667, 0.122], ["C", 0.3333, 0.5, 0.122], ["C", 0.5, 0.8333, 0.122], ["C", 0.5, 0.3333, 0.122], ["C", 0.6667, 0.6667, 0.122], ["C", 0.8333, 0.0, 0.122], ["C", 0.6667, 0.1667, 0.122], ["C", 0.8333, 0.5, 0.122], ["C", 0.0, 0.8333, 0.122], ["C", 0.0, 0.3333, 0.122], ["Si", 0.1667, 0.6667, 0.1626], ["Si", 0.3333, 0.0, 0.1626], ["Si", 0.1667, 0.1667, 0.1626], ["Si", 0.3333, 0.5, 0.1626], ["Si", 0.5, 0.8333, 0.1626], ["Si", 0.5, 0.3333, 0.1626], ["Si", 0.6667, 0.6667, 0.1626], ["Si", 0.8333, 0.0, 0.1626], ["Si", 0.6667, 0.1667, 0.1626], ["Si", 0.8333, 0.5, 0.1626], ["Si", 0.0, 0.8333, 0.1626], ["Si", 0.0, 0.3333, 0.1626], ["C", 1.0, 0.5, 0.176], ["C", 0.1667, 0.8333, 0.176], ["C", 0.0, 0.0, 0.176], ["C", 0.1667, 0.3333, 0.176], ["C", 0.3333, 0.6667, 0.176], ["C", 0.3333, 0.1667, 0.176], ["C", 0.5, 0.5, 0.176], ["C", 0.6667, 0.8333, 0.176], ["C", 0.5, 1.0, 0.176], ["C", 0.6667, 0.3333, 0.176], ["C", 0.8333, 0.6667, 0.176], ["C", 0.8333, 0.1667, 0.176], ["Si", 1.0, 0.5, 0.2168], ["Si", 0.1667, 0.8333, 0.2168], ["Si", 0.0, 0.0, 0.2168], ["Si", 0.1667, 0.3333, 0.2168], ["Si", 0.3333, 0.6667, 0.2168], ["Si", 0.3333, 0.1667, 0.2168], ["Si", 0.5, 0.5, 0.2168], ["Si", 0.6667, 0.8333, 0.2168], ["Si", 0.5, 1.0, 0.2168], ["Si", 0.6667, 0.3333, 0.2168], ["Si", 0.8333, 0.6667, 0.2168], ["Si", 0.8333, 0.1667, 0.2168], ["C", 0.1667, 0.6667, 0.2303], ["C", 0.3333, 0.0, 0.2303], ["C", 0.1667, 0.1667, 0.2303], ["C", 0.3333, 0.5, 0.2303], ["C", 0.5, 0.8333, 0.2303], ["C", 0.5, 0.3333, 0.2303], ["C", 0.6667, 0.6667, 0.2303], ["C", 0.8333, 0.0, 0.2303], ["C", 0.6667, 0.1667, 0.2303], ["C", 0.8333, 0.5, 0.2303], ["C", 0.0, 0.8333, 0.2303], ["C", 0.0, 0.3333, 0.2303], ["H", 0.1667, 0.6667, 0.2534], ["H", 0.3333, 0.0, 0.2534], ["H", 0.1667, 0.1667, 0.2534], ["H", 0.3333, 0.5, 0.2534], ["H", 0.5, 0.8333, 0.2534], ["H", 0.5, 0.3333, 0.2534], ["H", 0.6667, 0.6667, 0.2534], ["H", 0.8333, 0.0, 0.2534], ["H", 0.6667, 0.1667, 0.2534], ["H", 0.8333, 0.5, 0.2534], ["H", 0.0, 0.8333, 0.2534], ["H", 0.0, 0.3333, 0.2534], ["La", 0.1322, 0.1148, 0.9322], ["La", 0.2717, 0.5707, 0.7957], ["O", 0.753, 0.1339, 0.6883], ["O", 0.1787, 0.7546, 0.6835], ["O", 0.199, 0.6807, 0.9075], ["Sr", 0.2272, 0.7494, 0.8576], ["O", 0.8694, 0.6647, 0.6239], ["La", 0.6396, 0.043, 0.7323], ["O", 0.8388, 0.6673, 0.9656], ["O", 0.4231, 0.1887, 0.6842], ["O", 0.5377, 0.4107, 0.7442], ["O", 0.5186, 0.0322, 0.9652], ["O", 0.7643, 0.6829, 0.8413], ["O", 0.1621, 0.8129, 0.6235], ["O", 0.6159, 0.2381, 0.8373], ["O", 0.496, 0.0014, 0.6276], ["O", 0.1185, 0.1867, 0.692], ["O", 0.7877, 0.469, 0.7853], ["La", 0.9201, 0.8837, 0.7336], ["La", 0.5095, 0.6278, 0.8601], ["O", 0.0728, 0.3278, 0.7911], ["La", 0.564, 0.4365, 0.7939], ["La", 0.0472, 0.2753, 0.7366], ["O", 0.7254, 0.2626, 0.8985], ["O", 0.2479, 0.5186, 0.7415], ["La", 0.6262, 0.2078, 0.6578], ["O", 0.0449, 0.2648, 0.9089], ["La", 0.5672, 0.3618, 0.931], ["O", 0.8093, 0.8411, 0.6899], ["O", 0.4769, 0.8209, 0.7097], ["O", 0.266, 0.5334, 0.8513], ["O", 0.3681, 0.2013, 0.8035], ["La", 0.898, 0.0672, 0.66], ["La", 0.8327, 0.2854, 0.799], ["O", 0.9686, 0.5105, 0.8385], ["O", 0.4899, 0.3979, 0.8784], ["O", 0.8237, 0.5135, 0.6814], ["La", 0.2458, 0.7544, 0.7308], ["La", 0.0025, 0.6805, 0.9309], ["O", 0.4676, 0.7825, 0.7682], ["O", 0.687, 0.3687, 0.6233], ["La", 0.3654, 0.1731, 0.856], ["O", 0.5026, 0.5046, 0.6251], ["La", 0.7563, 0.4565, 0.865], ["Sr", 0.207, 0.9838, 0.658], ["Sr", 0.8415, 0.2396, 0.9411], ["O", 0.1783, 0.846, 0.9631], ["La", 0.6282, 0.0476, 0.8658], ["La", 0.5051, 0.6343, 0.7303], ["La", 0.0336, 0.5966, 0.6491], ["O", 0.2018, 0.7425, 0.7933], ["La", 0.3194, 0.3472, 0.6582], ["O", 0.0146, 0.996, 0.6263], ["La", 0.4039, 0.9828, 0.7963], ["O", 0.1406, 0.3023, 0.9651], ["O", 0.4822, 0.8578, 0.8322], ["O", 0.3392, 0.1812, 0.9622], ["O", 0.104, 0.9034, 0.8313], ["O", 0.344, 0.1811, 0.6254], ["La", 0.7045, 0.6373, 0.6584], ["O", 0.7287, 0.7144, 0.7636], ["Sr", 0.4643, 0.7915, 0.658], ["O", 0.9746, 0.9897, 0.9655], ["O", 0.3929, 1.0, 0.8832], ["O", 0.5851, 0.8255, 0.8948], ["La", 0.9696, 0.6954, 0.8005], ["O", 0.8224, 0.1797, 0.6262], ["O", 0.4802, 0.5579, 0.6839], ["O", 0.6381, 0.0752, 0.7849], ["O", 0.7631, 0.5615, 0.9091], ["O", 0.4919, 0.5928, 0.8098], ["O", 0.0078, 0.4923, 0.963], ["O", 0.9997, 0.709, 0.7462], ["O", 0.3452, 0.6883, 0.9648], ["O", 0.9904, 0.894, 0.9065], ["La", 0.4174, 0.8707, 0.9298], ["La", 0.0519, 0.3223, 0.862], ["O", 0.6964, 0.3339, 0.9656], ["O", 0.6792, 0.8331, 0.6284], ["O", 0.1259, 0.1049, 0.7517], ["La", 0.6655, 0.8602, 0.7951], ["La", 0.9371, 0.9207, 0.8608], ["La", 0.8001, 0.4894, 0.7316], ["O", 0.8497, 0.3109, 0.7448], ["O", 0.5082, 0.5074, 0.961], ["O", 0.8261, 0.0182, 0.7535], ["O", 0.8481, 0.0857, 0.839], ["La", 0.3473, 0.1882, 0.7295], ["O", 0.1442, 0.3182, 0.6258], ["O", 0.6609, 0.8718, 0.9653], ["O", 0.1457, 0.1691, 0.8572], ["Sr", 0.1146, 0.13, 0.8022], ["Sr", 0.7348, 0.7665, 0.932], ["Sr", 0.2277, 0.4956, 0.9333], ["O", 0.3869, 0.0057, 0.7455], ["O", 0.2873, 0.6347, 0.6259]]}, "structure_after_r2scan": {"lattice_angstrom": [[9.228, 5.328, 0.0], [-9.228, 5.328, 0.0], [0.0, 0.0, 46.462]], "sites_fractional": [["Si", 0.9976, 0.4961, 0.579], ["Si", 0.1654, 0.8314, 0.5888], ["Si", 0.0025, 0.9994, 0.5909], ["Si", 0.1637, 0.3302, 0.5908], ["Si", 0.3247, 0.6572, 0.5917], ["Si", 0.3335, 0.1662, 0.5906], ["Si", 0.4977, 0.4974, 0.5905], ["Si", 0.6681, 0.8305, 0.5928], ["Si", 0.496, 0.9964, 0.5919], ["Si", 0.6649, 0.3346, 0.5893], ["Si", 0.8413, 0.6678, 0.5896], ["Si", 0.8269, 0.1658, 0.5918], ["C", 0.1653, 0.6644, 0.575], ["C", 0.3325, 0.9984, 0.5767], ["C", 0.1664, 0.1661, 0.5767], ["C", 0.3305, 0.4968, 0.5768], ["C", 0.4972, 0.828, 0.5788], ["C", 0.4985, 0.3327, 0.5761], ["C", 0.6691, 0.665, 0.5778], ["C", 0.8327, 1.0, 0.5782], ["C", 0.6626, 0.1647, 0.577], ["C", 0.8322, 0.4987, 0.5746], ["C", 0.0011, 0.8344, 0.5756], ["C", 0.9966, 0.3285, 0.5763], ["Si", 0.1675, 0.6672, 0.5343], ["Si", 0.3334, 0.0004, 0.5361], ["Si", 0.1672, 0.1667, 0.5362], ["Si", 0.3334, 0.4993, 0.5362], ["Si", 0.4999, 0.832, 0.5371], ["Si", 0.4989, 0.3326, 0.5359], ["Si", 0.6673, 0.667, 0.5366], ["Si", 0.8325, 0.9996, 0.5369], ["Si", 0.665, 0.1652, 0.5363], ["Si", 0.8321, 0.4998, 0.5341], ["Si", 0.0001, 0.8345, 0.5356], ["Si", 0.9993, 0.331, 0.5347], ["C", 0.1667, 0.5, 0.5222], ["C", 0.3333, 0.8333, 0.5222], ["C", 0.1667, 1.0, 0.5222], ["C", 0.3333, 0.3333, 0.5222], ["C", 0.5, 0.6667, 0.5222], ["C", 0.5, 0.1667, 0.5222], ["C", 0.6667, 0.5, 0.5222], ["C", 0.8333, 0.8333, 0.5222], ["C", 0.6667, 1.0, 0.5222], ["C", 0.8333, 0.3333, 0.5222], ["C", 0.0, 0.6667, 0.5222], ["C", 0.0, 0.1667, 0.5222], ["Si", 0.1667, 0.5, 0.4814], ["Si", 0.3333, 0.8333, 0.4814], ["Si", 0.1667, 1.0, 0.4814], ["Si", 0.3333, 0.3333, 0.4814], ["Si", 0.5, 0.6667, 0.4814], ["Si", 0.5, 0.1667, 0.4814], ["Si", 0.6667, 0.5, 0.4814], ["Si", 0.8333, 0.8333, 0.4814], ["Si", 0.6667, 1.0, 0.4814], ["Si", 0.8333, 0.3333, 0.4814], ["Si", 0.0, 0.6667, 0.4814], ["Si", 0.0, 0.1667, 0.4814], ["C", 0.1667, 0.6667, 0.4679], ["C", 0.3333, 0.0, 0.4679], ["C", 0.1667, 0.1667, 0.4679], ["C", 0.3333, 0.5, 0.4679], ["C", 0.5, 0.8333, 0.4679], ["C", 0.5, 0.3333, 0.4679], ["C", 0.6667, 0.6667, 0.4679], ["C", 0.8333, 0.0, 0.4679], ["C", 0.6667, 0.1667, 0.4679], ["C", 0.8333, 0.5, 0.4679], ["C", 0.0, 0.8333, 0.4679], ["C", 0.0, 0.3333, 0.4679], ["Si", 0.1667, 0.6667, 0.4272], ["Si", 0.3333, 0.0, 0.4272], ["Si", 0.1667, 0.1667, 0.4272], ["Si", 0.3333, 0.5, 0.4272], ["Si", 0.5, 0.8333, 0.4272], ["Si", 0.5, 0.3333, 0.4272], ["Si", 0.6667, 0.6667, 0.4272], ["Si", 0.8333, 0.0, 0.4272], ["Si", 0.6667, 0.1667, 0.4272], ["Si", 0.8333, 0.5, 0.4272], ["Si", 0.0, 0.8333, 0.4272], ["Si", 0.0, 0.3333, 0.4272], ["C", 1.0, 0.5, 0.4138], ["C", 0.1667, 0.8333, 0.4138], ["C", 0.0, 0.0, 0.4138], ["C", 0.1667, 0.3333, 0.4138], ["C", 0.3333, 0.6667, 0.4138], ["C", 0.3333, 0.1667, 0.4138], ["C", 0.5, 0.5, 0.4138], ["C", 0.6667, 0.8333, 0.4138], ["C", 0.5, 1.0, 0.4138], ["C", 0.6667, 0.3333, 0.4138], ["C", 0.8333, 0.6667, 0.4138], ["C", 0.8333, 0.1667, 0.4138], ["Si", 1.0, 0.5, 0.3731], ["Si", 0.1667, 0.8333, 0.3731], ["Si", 0.0, 0.0, 0.3731], ["Si", 0.1667, 0.3333, 0.3731], ["Si", 0.3333, 0.6667, 0.3731], ["Si", 0.3333, 0.1667, 0.3731], ["Si", 0.5, 0.5, 0.3731], ["Si", 0.6667, 0.8333, 0.3731], ["Si", 0.5, 1.0, 0.3731], ["Si", 0.6667, 0.3333, 0.3731], ["Si", 0.8333, 0.6667, 0.3731], ["Si", 0.8333, 0.1667, 0.3731], ["C", 0.1667, 0.6667, 0.3595], ["C", 0.3333, 0.0, 0.3595], ["C", 0.1667, 0.1667, 0.3595], ["C", 0.3333, 0.5, 0.3595], ["C", 0.5, 0.8333, 0.3595], ["C", 0.5, 0.3333, 0.3595], ["C", 0.6667, 0.6667, 0.3595], ["C", 0.8333, 0.0, 0.3595], ["C", 0.6667, 0.1667, 0.3595], ["C", 0.8333, 0.5, 0.3595], ["C", 0.0, 0.8333, 0.3595], ["C", 0.0, 0.3333, 0.3595], ["H", 0.1667, 0.6667, 0.3364], ["H", 0.3333, 0.0, 0.3364], ["H", 0.1667, 0.1667, 0.3364], ["H", 0.3333, 0.5, 0.3364], ["H", 0.5, 0.8333, 0.3364], ["H", 0.5, 0.3333, 0.3364], ["H", 0.6667, 0.6667, 0.3364], ["H", 0.8333, 0.0, 0.3364], ["H", 0.6667, 0.1667, 0.3364], ["H", 0.8333, 0.5, 0.3364], ["H", 0.0, 0.8333, 0.3364], ["H", 0.0, 0.3333, 0.3364], ["Si", 0.9998, 0.4994, 0.9986], ["Si", 0.1629, 0.8329, 0.9991], ["Si", 0.9973, 0.9984, 0.0013], ["Si", 0.1678, 0.3271, 0.9993], ["Si", 0.3337, 0.6697, 0.9984], ["Si", 0.3311, 0.1644, 0.9978], ["Si", 0.5003, 0.5053, 0.9979], ["Si", 0.6655, 0.8447, 0.9992], ["Si", 0.5008, 0.0023, 0.9991], ["Si", 0.6722, 0.3373, 0.999], ["Si", 0.8301, 0.669, 0.0009], ["Si", 0.8354, 0.167, 0.0102], ["C", 0.1654, 0.6665, 0.0125], ["C", 0.3328, 0.0003, 0.0124], ["C", 0.1672, 0.1638, 0.0137], ["C", 0.3321, 0.5003, 0.0121], ["C", 0.4975, 0.8357, 0.0135], ["C", 0.501, 0.3348, 0.0112], ["C", 0.664, 0.6722, 0.0128], ["C", 0.8336, 0.0005, 0.0157], ["C", 0.6676, 0.1686, 0.0137], ["C", 0.8349, 0.5018, 0.0133], ["C", 0.9989, 0.8333, 0.014], ["C", 0.0031, 0.3349, 0.0135], ["Si", 0.1663, 0.667, 0.0534], ["Si", 0.3325, 0.9994, 0.0534], ["Si", 0.1678, 0.166, 0.054], ["Si", 0.3337, 0.5002, 0.0532], ["Si", 0.4985, 0.8328, 0.0538], ["Si", 0.5, 0.334, 0.053], ["Si", 0.6651, 0.6674, 0.0535], ["Si", 0.8332, 0.9988, 0.0558], ["Si", 0.6656, 0.1666, 0.0551], ["Si", 0.8337, 0.5008, 0.0538], ["Si", 0.0005, 0.8333, 0.0542], ["Si", 0.0017, 0.3346, 0.055], ["C", 0.1667, 0.5, 0.0676], ["C", 0.3333, 0.8333, 0.0676], ["C", 0.1667, 1.0, 0.0676], ["C", 0.3333, 0.3333, 0.0676], ["C", 0.5, 0.6667, 0.0676], ["C", 0.5, 0.1667, 0.0676], ["C", 0.6667, 0.5, 0.0676], ["C", 0.8333, 0.8333, 0.0676], ["C", 0.6667, 1.0, 0.0676], ["C", 0.8333, 0.3333, 0.0676], ["C", 0.0, 0.6667, 0.0676], ["C", 0.0, 0.1667, 0.0676], ["Si", 0.1667, 0.5, 0.1084], ["Si", 0.3333, 0.8333, 0.1084], ["Si", 0.1667, 1.0, 0.1084], ["Si", 0.3333, 0.3333, 0.1084], ["Si", 0.5, 0.6667, 0.1084], ["Si", 0.5, 0.1667, 0.1084], ["Si", 0.6667, 0.5, 0.1084], ["Si", 0.8333, 0.8333, 0.1084], ["Si", 0.6667, 1.0, 0.1084], ["Si", 0.8333, 0.3333, 0.1084], ["Si", 0.0, 0.6667, 0.1084], ["Si", 0.0, 0.1667, 0.1084], ["C", 0.1667, 0.6667, 0.122], ["C", 0.3333, 0.0, 0.122], ["C", 0.1667, 0.1667, 0.122], ["C", 0.3333, 0.5, 0.122], ["C", 0.5, 0.8333, 0.122], ["C", 0.5, 0.3333, 0.122], ["C", 0.6667, 0.6667, 0.122], ["C", 0.8333, 0.0, 0.122], ["C", 0.6667, 0.1667, 0.122], ["C", 0.8333, 0.5, 0.122], ["C", 0.0, 0.8333, 0.122], ["C", 0.0, 0.3333, 0.122], ["Si", 0.1667, 0.6667, 0.1626], ["Si", 0.3333, 0.0, 0.1626], ["Si", 0.1667, 0.1667, 0.1626], ["Si", 0.3333, 0.5, 0.1626], ["Si", 0.5, 0.8333, 0.1626], ["Si", 0.5, 0.3333, 0.1626], ["Si", 0.6667, 0.6667, 0.1626], ["Si", 0.8333, 0.0, 0.1626], ["Si", 0.6667, 0.1667, 0.1626], ["Si", 0.8333, 0.5, 0.1626], ["Si", 0.0, 0.8333, 0.1626], ["Si", 0.0, 0.3333, 0.1626], ["C", 1.0, 0.5, 0.176], ["C", 0.1667, 0.8333, 0.176], ["C", 0.0, 0.0, 0.176], ["C", 0.1667, 0.3333, 0.176], ["C", 0.3333, 0.6667, 0.176], ["C", 0.3333, 0.1667, 0.176], ["C", 0.5, 0.5, 0.176], ["C", 0.6667, 0.8333, 0.176], ["C", 0.5, 1.0, 0.176], ["C", 0.6667, 0.3333, 0.176], ["C", 0.8333, 0.6667, 0.176], ["C", 0.8333, 0.1667, 0.176], ["Si", 1.0, 0.5, 0.2168], ["Si", 0.1667, 0.8333, 0.2168], ["Si", 0.0, 0.0, 0.2168], ["Si", 0.1667, 0.3333, 0.2168], ["Si", 0.3333, 0.6667, 0.2168], ["Si", 0.3333, 0.1667, 0.2168], ["Si", 0.5, 0.5, 0.2168], ["Si", 0.6667, 0.8333, 0.2168], ["Si", 0.5, 1.0, 0.2168], ["Si", 0.6667, 0.3333, 0.2168], ["Si", 0.8333, 0.6667, 0.2168], ["Si", 0.8333, 0.1667, 0.2168], ["C", 0.1667, 0.6667, 0.2303], ["C", 0.3333, 0.0, 0.2303], ["C", 0.1667, 0.1667, 0.2303], ["C", 0.3333, 0.5, 0.2303], ["C", 0.5, 0.8333, 0.2303], ["C", 0.5, 0.3333, 0.2303], ["C", 0.6667, 0.6667, 0.2303], ["C", 0.8333, 0.0, 0.2303], ["C", 0.6667, 0.1667, 0.2303], ["C", 0.8333, 0.5, 0.2303], ["C", 0.0, 0.8333, 0.2303], ["C", 0.0, 0.3333, 0.2303], ["H", 0.1667, 0.6667, 0.2534], ["H", 0.3333, 0.0, 0.2534], ["H", 0.1667, 0.1667, 0.2534], ["H", 0.3333, 0.5, 0.2534], ["H", 0.5, 0.8333, 0.2534], ["H", 0.5, 0.3333, 0.2534], ["H", 0.6667, 0.6667, 0.2534], ["H", 0.8333, 0.0, 0.2534], ["H", 0.6667, 0.1667, 0.2534], ["H", 0.8333, 0.5, 0.2534], ["H", 0.0, 0.8333, 0.2534], ["H", 0.0, 0.3333, 0.2534], ["La", 0.1052, 0.0936, 0.9305], ["La", 0.2118, 0.5116, 0.7965], ["O", 0.6796, 0.0442, 0.6848], ["O", 0.1303, 0.7249, 0.6832], ["O", 0.1547, 0.6637, 0.9091], ["Sr", 0.1723, 0.6892, 0.8586], ["O", 0.8703, 0.6591, 0.6239], ["La", 0.5793, 0.9795, 0.732], ["O", 0.821, 0.6667, 0.9664], ["O", 0.4015, 0.1499, 0.6856], ["O", 0.4704, 0.3418, 0.7478], ["O", 0.5159, 0.0247, 0.9643], ["O", 0.7066, 0.5995, 0.8384], ["O", 0.1616, 0.8079, 0.6231], ["O", 0.5569, 0.1824, 0.8375], ["O", 0.4932, 0.9968, 0.6269], ["O", 0.1028, 0.1636, 0.6929], ["O", 0.7296, 0.4011, 0.7854], ["La", 0.8695, 0.8252, 0.734], ["La", 0.4596, 0.5606, 0.861], ["O", 0.0202, 0.2669, 0.7904], ["La", 0.5049, 0.3639, 0.797], ["La", 0.9965, 0.2176, 0.7374], ["O", 0.743, 0.2064, 0.8894], ["O", 0.1861, 0.4605, 0.7424], ["La", 0.6152, 0.1972, 0.6587], ["O", 0.0058, 0.2289, 0.9135], ["La", 0.5246, 0.3474, 0.9341], ["O", 0.8121, 0.8152, 0.6867], ["O", 0.4189, 0.7524, 0.7097], ["O", 0.2123, 0.4758, 0.862], ["O", 0.3011, 0.1335, 0.807], ["La", 0.8715, 0.0336, 0.6593], ["La", 0.7782, 0.2182, 0.7976], ["O", 0.9224, 0.452, 0.8371], ["O", 0.4334, 0.331, 0.8834], ["O", 0.7796, 0.4532, 0.6822], ["La", 0.188, 0.6942, 0.7313], ["La", 0.9516, 0.6406, 0.9319], ["O", 0.4095, 0.7195, 0.7687], ["O", 0.682, 0.3633, 0.6235], ["La", 0.3048, 0.11, 0.8583], ["O", 0.4911, 0.4958, 0.6255], ["La", 0.7109, 0.3908, 0.8647], ["Sr", 0.1817, 0.9638, 0.6583], ["Sr", 0.7824, 0.1763, 0.9411], ["O", 0.155, 0.831, 0.9636], ["La", 0.5817, 0.9808, 0.8628], ["La", 0.4458, 0.5672, 0.7323], ["La", 0.0373, 0.5862, 0.6465], ["O", 0.1426, 0.6816, 0.791], ["La", 0.3049, 0.324, 0.6579], ["O", 0.0117, 0.9953, 0.6259], ["La", 0.3402, 0.9207, 0.7963], ["O", 0.1576, 0.3049, 0.965], ["O", 0.4136, 0.789, 0.8326], ["O", 0.325, 0.1607, 0.962], ["O", 0.0443, 0.834, 0.8334], ["O", 0.3371, 0.1694, 0.6256], ["La", 0.6928, 0.602, 0.6582], ["O", 0.6688, 0.6519, 0.7626], ["Sr", 0.4706, 0.7963, 0.6583], ["O", 0.9724, 0.9893, 0.967], ["O", 0.361, 0.9571, 0.8847], ["O", 0.6082, 0.7839, 0.885], ["La", 0.9086, 0.6287, 0.8013], ["O", 0.8245, 0.1785, 0.6267], ["O", 0.4781, 0.5076, 0.687], ["O", 0.5755, 0.0124, 0.7856], ["O", 0.7259, 0.5189, 0.9075], ["O", 0.4227, 0.5179, 0.8115], ["O", 0.9973, 0.4818, 0.9636], ["O", 0.9383, 0.645, 0.7458], ["O", 0.3374, 0.6799, 0.9633], ["O", 0.9514, 0.8568, 0.9089], ["La", 0.343, 0.8652, 0.9332], ["La", 0.9892, 0.2609, 0.8661], ["O", 0.686, 0.3296, 0.964], ["O", 0.6768, 0.8279, 0.6282], ["O", 0.0677, 0.0428, 0.7526], ["La", 0.6099, 0.7979, 0.795], ["La", 0.8699, 0.8474, 0.8633], ["La", 0.736, 0.4274, 0.7321], ["O", 0.7888, 0.2447, 0.743], ["O", 0.5039, 0.5117, 0.9622], ["O", 0.7659, 0.9558, 0.7538], ["O", 0.788, 0.0054, 0.8334], ["La", 0.2906, 0.1306, 0.7282], ["O", 0.1461, 0.3252, 0.6255], ["O", 0.6773, 0.8891, 0.9658], ["O", 0.0787, 0.1009, 0.8615], ["Sr", 0.0475, 0.0628, 0.8042], ["Sr", 0.694, 0.7401, 0.9331], ["Sr", 0.1863, 0.4777, 0.9317], ["O", 0.328, 0.9434, 0.7455], ["O", 0.2862, 0.637, 0.6259]]}, "definitions": "The barrier for holes is the channel's valence edge less the insulator's, and that for electrons is the insulator's conduction edge less the channel's. By our own rule, the glass's valence edge passes over one filled level for every 20 anions, which in oxides usually puts it 0.2 to 0.7 eV under the highest, and with nitrogen can put it further. Its conduction edge passes over up to as many empty levels that are spread over fewer than ten atoms.", "notes_on_the_results": {"caveats": ["Half or more of this design's stacks partly crystallised, so its mean barriers aren't those of a wholly amorphous insulator."]}, "run_times": ["r²SCAN and HSE06 on the channel's crystal (8 atoms): 8 s on 16 vCPUs (Intel Xeon).", "melt, quench and vibrations of the glass with PET-MAD, 6 runs (96 atoms): 636 to 1,810 s each on 4 vCPUs (AMD EPYC, Intel Xeon).", "r²SCAN relaxation of the glass in the DFT code, 6 runs (96 atoms): 175 to 1,143 s each on 16 vCPUs (Intel Xeon).", "levels of the glass in the DFT code, once with HSE06 and twice with dielectric-dependent PBE0, 6 runs (96 atoms): 514 to 843 s each on 16 vCPUs (Intel Xeon).", "melt and quench of the insulator on the channel with PET-MAD, 10 runs (264 atoms): 719 to 1,829 s each on 16 vCPUs (AMD EPYC, Intel Xeon).", "r²SCAN relaxation of the stack in the DFT code, 10 runs (360 atoms): 271 to 690 s each on 16 vCPUs (AMD EPYC, Intel Xeon)."]}